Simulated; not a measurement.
{"formula": "HfZrO4", "space_group": "P-1", "property": "a dopant's or impurity's charge states, levels and formation energy", "of": {"defect": "Cr on Hf's site"}, "series": ["Guests on Hf's site in HfZrO4 (P-1)", "Cr on Hf's site in different crystals"], "results": {"r²SCAN": {"method": {"name": "r²SCAN supercell at one k-point, searched from several starting structures in PBEsol, corrected for its size, and set against HSE06's band edges, with the energies of the states that are stable or nearly so from a larger supercell of 144 atoms", "program": "VASP 6.6.1 for the supercells and the alignment of the band edges, and our DFT code for the host's permittivities, gap in HSE06 and competing phases, with our own scripts for the search, the relaxations and the size correction", "known_error": "As it's run here, against 45 measured levels of 3d metals on a site (19 in Si or Ge), this method was 0.21 eV off on average, or 17% of the gap (101% at worst), and mostly too high, where guessing mid-gap is 24% off. Any that it didn't find in the gap (8) count as at its edge. That missed our pass mark, since it often mistook the change from one guest to another. As it's run here, 30 levels of 3d metals were 0.19 eV from measured ones on average, or 22% of their mean depth, and mostly too high. Any that it didn't find in the gap (1) count as at its edge. The tests of the method as it's run here weren't blind: the calculation, and our rules for which values count, were refined after results on those cases had been seen, though nothing was fitted to them. With earlier builds and no larger supercell, a blind test passed our mark on 28 levels of Ti to Cu, nearly all in tetrahedral semiconductors, whose depths were 0.18 eV from measured ones on average (21% of the mean depth), though both in gaps of over 3.5 eV were 0.8 eV too high. Formation energies were checked only for 8 interstitial 3d metals in Si, and were 0.43 eV (16%) from measured ones on average, and mostly too low.", "formation_energies": "They are VASP's, all lowered by 0.23 eV, which is our DFT code's difference from it on single points at a charge of −1, each with its own elements. That is because VASP's PAW files here are lighter."}, "values": {"host_band_gap_in_HSE06_eV": 5.38, "stable_charges": [2, 1, 0, -1, -2], "transition_levels": [{"charges": "+2/+1", "above_valence_band_eV": 0.92, "below_conduction_band_eV": 4.46}, {"charges": "+1/0", "above_valence_band_eV": 1.24, "below_conduction_band_eV": 4.13}, {"charges": "0/-1", "above_valence_band_eV": 1.87, "below_conduction_band_eV": 3.51}, {"charges": "-1/-2", "above_valence_band_eV": 4.68, "below_conduction_band_eV": 0.7}], "formation_energy_with_fermi_level_at_valence_band_top_eV": {"+2": -0.67, "+1": 0.24, "0": 1.49, "-1": 3.36, "-2": 8.03, "-3": 13.97}, "formation_energy_with_fermi_level_in_mid_gap_eV": 0.67, "growth_for_these_energies": {"favours_the_defect": "most", "chemical_potentials_from_elements_at_0_K_eV": {"Cr": -4.49, "Hf": -9.21}, "in_equilibrium_with": ["O₂ gas at 1000 K and 1 bar", "solid Cr₂O₃ from the Materials Project", "solid HfO₂ from the Materials Project"]}, "unpaired_electrons": {"+2": 0, "+1": 1, "0": 2, "-1": 3, "-2": 4}, "capture_of_a_carrier": {"charge_before": 0, "captures": "electron", "zero_phonon_line_eV": 3.51, "relaxation_energy_eV": 1.09, "mean_phonon_energy_meV": 75, "huang_rhys_factor": 14.6, "classical_barrier_to_nonradiative_capture_eV": 1.33, "emission_peak_if_radiative_eV": 2.41, "emission_width_at_300_K_eV": 0.71}}, "bader_charges": {"method": "Bader's partition of r²SCAN's density in our DFT code, on VASP's structures and spins, in units of e. They are usually much smaller than formal charges.", "by_the_cell's_charge": {"+2": {"guest": 2.28, "atom_that_it_replaces": 2.73, "nearest_neighbours": [{"element": "O", "count": 5, "mean_charge": -1.06, "in_the_perfect_crystal": -1.35}]}, "+1": {"guest": 2.18, "atom_that_it_replaces": 2.73, "nearest_neighbours": [{"element": "O", "count": 4, "mean_charge": -1.12, "in_the_perfect_crystal": -1.34}]}, "0": {"guest": 2.07, "atom_that_it_replaces": 2.73, "nearest_neighbours": [{"element": "O", "count": 5, "mean_charge": -1.24, "in_the_perfect_crystal": -1.35}]}, "−1": {"guest": 1.88, "atom_that_it_replaces": 2.73, "nearest_neighbours": [{"element": "O", "count": 6, "mean_charge": -1.32, "in_the_perfect_crystal": -1.35}]}, "−2": {"guest": 1.48, "atom_that_it_replaces": 2.73, "nearest_neighbours": [{"element": "O", "count": 4, "mean_charge": -1.34, "in_the_perfect_crystal": -1.35}]}}}, "second_code": {"method": "Our DFT code repeated the stable states in r²SCAN as single points on VASP's structures and spins, with its own PAW files and its own energies of the elements. It then searched each for a lower electronic state, with the spin free and the atoms held. The structures, the band edges, any change in a larger supercell and any hydrogen-like estimate are taken from the first calculation, so those aren't checked.", "levels_above_valence_band": {"(+2/+1)": {"VASP_eV": 0.92, "dft_eV": 0.92, "difference_as_percent_of_the_gap": 0.1}, "(+1/0)": {"VASP_eV": 1.24, "dft_eV": 1.27, "difference_as_percent_of_the_gap": 0.4}, "(0/−1)": {"VASP_eV": 1.87, "dft_eV": 1.88, "difference_as_percent_of_the_gap": 0.1}, "(−1/−2)": {"VASP_eV": 4.68, "dft_eV": 4.71, "difference_as_percent_of_the_gap": 0.7}}, "formation_energy_from_the_elements_in_mid_gap": {"VASP_eV": 5.62, "dft_eV": 5.39, "difference_as_percent": -4.1}, "search_by_charge": {"+2": "It found no state more than 0.05 eV lower.", "+1": "It found no state more than 0.05 eV lower.", "0": "It found no state more than 0.05 eV lower.", "−1": "It found no state more than 0.05 eV lower.", "−2": "It found no state more than 0.05 eV lower."}}, "g0w0": {"method": "Our DFT code ran G₀W₀ from r²SCAN, without spin–orbit coupling, on the host's own cell, with a k-mesh of 3×3×3, and on the defect's closed shells, with the supercell's 72 sites and one k-point. A closed shell's quasiparticle gives the level with the atoms held, and our own code corrects that for the cell's size, taking its charge as a point. VASP's energy of the relaxation that follows is added where an electron leaves, and subtracted where one arrives. A level that takes several electrons at once is the mean of its steps. These levels weren't converged in the cell's size or checked against measurements, and a d or f level can depend strongly on the functional from which G₀W₀ starts.", "host's_gap_eV": 5.74, "levels": {"(+2/+1)": {"r²SCAN's_level_as_percent_of_HSE06's_gap": 17, "G₀W₀'s_level_above_its_valence_band_eV": 0.89, "as_percent_of_its_gap": 16, "steps": [{"from_charge": 2, "to_charge": 1, "G₀W₀'s_level_with_the_atoms_held_eV": 1.93, "r²SCAN's_relaxation_energy_eV": 0.96, "change_in_a_larger_supercell_eV": -0.07}]}}}}, "HSE06": {"method": {"name": "HSE06 supercell at one k-point, with the atoms relaxed from where r²SCAN left them after a search in PBEsol, and also from where the other hybrid did, and corrected for its size, with r²SCAN's changes of energy in a larger supercell of 144 atoms", "program": "Our DFT code, after the semilocal runs in VASP 6.6.1, with our own scripts for the search, the relaxations and the size correction", "known_error": "As it's run here, against 45 measured levels of 3d metals on a site (19 in Si or Ge), this method was 0.18 eV off on average, or 16% of the gap (101% at worst), where guessing mid-gap is 24% off. Any that it didn't find in the gap (7) count as at its edge. That missed our pass mark, since it often mistook the change from one guest to another. As it's run here, 30 levels of 3d metals were 0.18 eV from measured ones on average, or 21% of their mean depth. Any that it didn't find in the gap (5) count as at its edge. The tests of the method as it's run here weren't blind: the calculation, and our rules for which values count, were refined after results on those cases had been seen, though nothing was fitted to them."}, "values": {"host_band_gap_eV": 5.45, "stable_charges": [2, 1, 0, -1, -2], "transition_levels": [{"charges": "+2/+1", "above_valence_band_eV": 0.39, "below_conduction_band_eV": 5.06}, {"charges": "+1/0", "above_valence_band_eV": 0.86, "below_conduction_band_eV": 4.59}, {"charges": "0/-1", "above_valence_band_eV": 1.52, "below_conduction_band_eV": 3.93}, {"charges": "-1/-2", "above_valence_band_eV": 4.46, "below_conduction_band_eV": 0.99}], "capture_of_a_carrier": {"charge_before": 0, "captures": "electron", "zero_phonon_line_eV": 3.93, "relaxation_energy_eV": 1.25, "mean_phonon_energy_meV": 78, "huang_rhys_factor": 15.9, "classical_barrier_to_nonradiative_capture_eV": 1.44, "emission_peak_if_radiative_eV": 2.68, "emission_width_at_300_K_eV": 0.77}}}, "DD-RSH-CAM": {"method": {"name": "DD-RSH-CAM supercell at one k-point, with the atoms relaxed from where r²SCAN left them after a search in PBEsol, and also from where the other hybrid did, and corrected for its size, with r²SCAN's changes of energy in a larger supercell of 144 atoms", "program": "Our DFT code, after the semilocal runs in VASP 6.6.1, with our own scripts for the search, the relaxations and the size correction", "known_error": "As it's run here, against 42 measured levels of 3d metals on a site (19 in Si or Ge), this method was 0.23 eV off on average, or 19% of the gap (89% at worst), where guessing mid-gap is 24% off. Any that it didn't find in the gap (7) count as at its edge. That missed our pass mark, since it often mistook the change from one guest to another. It gave no value for 3 more. As it's run here, 27 levels of 3d metals were 0.44 eV from measured ones on average, or 51% of their mean depth. We count that as a miss. Any that it didn't find in the gap (7) count as at its edge. It gave no value for 3 more, which may be the harder ones. The tests of the method as it's run here weren't blind: the calculation, and our rules for which values count, were refined after results on those cases had been seen, though nothing was fitted to them."}, "values": {"host_band_gap_eV": 6.53, "stable_charges": [1, 0, -1, -2], "further_charges_may_be_stable": true, "transition_levels": [{"charges": "+1/0", "above_valence_band_eV": 1.46, "below_conduction_band_eV": 5.07}, {"charges": "0/-1", "above_valence_band_eV": 1.46, "below_conduction_band_eV": 5.07}, {"charges": "-1/-2", "above_valence_band_eV": 4.97, "below_conduction_band_eV": 1.56}], "capture_of_a_carrier": {"charge_before": -2, "captures": "hole", "zero_phonon_line_eV": 4.97, "relaxation_energy_eV": 2.27, "mean_phonon_energy_meV": 49, "huang_rhys_factor": 46.1, "classical_barrier_to_nonradiative_capture_eV": 0.8, "emission_peak_if_radiative_eV": 2.69, "emission_width_at_300_K_eV": 0.92}}}}, "formation_energy_from_the_elements_in_mid_gap": {"about": "The guest comes from its element at 0 K, and any atom that it replaces returns to its own, so no compound limits their chemical potentials. The Fermi level is in the middle of HSE06's gap, and each method has its own lowest charge there. The elements have r²SCAN's structures and magnetic orders in each method, but for weak moments and moves worth under 0.05 eV, and any change that r²SCAN found in a larger supercell is added in each. Unless it's noted otherwise, the r²SCAN and rev-vdW-DF2 values are VASP's, shifted by our DFT code's difference from it on single points in r²SCAN. The HSE06 value comes from the same code and supercells as its levels, with no dispersion forces. The rev-vdW-DF2 value comes from single points in VASP on r²SCAN's structures and spins, at each charge within 0.5 eV of the lowest in r²SCAN. HSE06's and rev-vdW-DF2's formation energies haven't been checked against measurements. HSE06's value rests on elemental Cr and Hf, and a hybrid is poorly suited to a magnetic metal. The shift of VASP's values is 0.23 eV downwards.", "r²SCAN": {"program": "VASP, shifted towards our DFT code", "charge": -1, "energy_eV": 5.39}, "HSE06": {"program": "our DFT code", "charge": -1, "energy_eV": 5.21, "by_charge_with_fermi_level_at_valence_band_top_eV": {"+2": 5.17, "+1": 5.56, "0": 6.42, "−1": 7.93, "−2": 12.4}}, "rev-vdW-DF2": {"program": "VASP, shifted towards our DFT code", "charge": -1, "energy_eV": 5.65}, "agreement": {"on_the_sign": "they agree", "spread_eV": 0.44, "spread_as_percent_of_the_mean_size": 8}}, "explaining_quantities": {"about": "These are for the first supercell, and the charges that came out stable, except those whose energy is only an estimate. Each functional relaxes from the last one's structure, and stops once it's predicted to gain under 8 meV more (16 in r²SCAN, after its first step), so distances may be a few hundredths of an Å off its own minimum, or still the last one's. One k-point can split bonds that should be equal, by as much as 6% for a soft centre in a narrow gap, and so a splitting of that size doesn't show a real distortion. A guest's move off its site may be false too. Orbitals are Kohn–Sham ones at the supercell's one k-point, which misses the band edges, and count from that functional's own valence-band top with no correction for the cell's charge, so they aren't transition levels. The nearest atoms needn't all be bonded.", "host_band_edges_on_r²SCAN's_structure_with_the_mean_potentials_aligned": {"r²SCAN": {"valence_band_top_eV": 0.0, "conduction_band_bottom_eV": 4.29}, "HSE06": {"valence_band_top_eV": -0.7, "conduction_band_bottom_eV": 4.68}}, "host_static_permittivity_in_r²SCAN_principal_values": [15.5, 19.6, 21.4], "r²SCAN": {"moments_and_shares": "within VASP's atomic spheres", "nearest_atoms_of_the_replaced_atom_Å": {"O": [2.04, 2.05, 2.13, 2.14, 2.15, 2.23, 2.25]}, "by_charge": {"+2": {"nearest_atoms_Å": {"O": [1.67, 1.72, 1.73, 1.91, 1.95, 2.39, 2.89]}, "guest_off_its_site_Å": 0.26, "largest_move_of_a_host_atom_Å": 0.62, "the_cell's_moment_μB": 0, "highest_filled_orbital": {"eV": -0.06, "percent_on_the_guest": 0}, "lowest_empty_orbital": {"eV": 1.08, "percent_on_the_guest": 70}}, "+1": {"no_atom_moved_in_this_functional": true, "nearest_atoms_Å": {"O": [1.68, 1.78, 1.86, 2.0, 2.08, 2.31, 2.85]}, "guest_off_its_site_Å": 0.28, "largest_move_of_a_host_atom_Å": 0.36, "the_cell's_moment_μB": 1, "moment_on_the_guest_μB": 1.13, "highest_filled_orbital": {"eV": 0.05, "percent_on_the_guest": 52}, "lowest_empty_orbital": {"eV": 1.04, "percent_on_the_guest": 67}}, "0": {"no_atom_moved_in_this_functional": true, "nearest_atoms_Å": {"O": [1.81, 1.82, 1.91, 2.06, 2.2, 2.27, 2.78]}, "guest_off_its_site_Å": 0.29, "largest_move_of_a_host_atom_Å": 0.28, "the_cell's_moment_μB": 2, "moment_on_the_guest_μB": 1.93, "highest_filled_orbital": {"eV": 0.36, "percent_on_the_guest": 62}, "lowest_empty_orbital": {"eV": 1.37, "percent_on_the_guest": 71}}, "-1": {"nearest_atoms_Å": {"O": [1.92, 1.94, 2.02, 2.1, 2.15, 2.23, 2.77]}, "guest_off_its_site_Å": 0.26, "largest_move_of_a_host_atom_Å": 0.27, "the_cell's_moment_μB": 3, "moment_on_the_guest_μB": 2.65, "highest_filled_orbital": {"eV": 0.95, "percent_on_the_guest": 75}, "lowest_empty_orbital": {"eV": 3.91, "percent_on_the_guest": 66}}, "-2": {"nearest_atoms_Å": {"O": [1.95, 1.98, 2.01, 2.11, 2.7, 2.75, 2.81]}, "guest_off_its_site_Å": 0.54, "largest_move_of_a_host_atom_Å": 0.22, "the_cell's_moment_μB": 4, "moment_on_the_guest_μB": 3.29, "highest_filled_orbital": {"eV": 2.73, "percent_on_the_guest": 84}, "lowest_empty_orbital": {"eV": 4.51, "percent_on_the_guest": 1}}}}, "HSE06": {"moments_and_shares": "Hirshfeld's and Voronoi's, in our DFT code", "nearest_atoms_of_the_replaced_atom_Å": {"O": [2.05, 2.06, 2.14, 2.14, 2.16, 2.24, 2.25]}, "by_charge": {"+2": {"nearest_atoms_Å": {"O": [1.68, 1.69, 1.9, 1.94, 2.46, 2.9]}, "guest_off_its_site_Å": 0.27, "largest_move_of_a_host_atom_Å": 0.69, "the_cell's_moment_μB": 0, "highest_filled_orbital": {"eV": -0.07, "percent_on_the_guest": 0}, "lowest_empty_orbital": {"eV": 2.39, "percent_on_the_guest": 62}}, "+1": {"nearest_atoms_Å": {"O": [1.76, 1.83, 1.99, 2.06, 2.34, 2.87]}, "guest_off_its_site_Å": 0.29, "largest_move_of_a_host_atom_Å": 0.41, "the_cell's_moment_μB": 1, "moment_on_the_guest_μB": 1.1, "highest_filled_orbital": {"eV": -0.05, "percent_on_the_guest": 0}, "lowest_empty_orbital": {"eV": 2.5, "percent_on_the_guest": 61}}, "0": {"nearest_atoms_Å": {"O": [1.8, 1.81, 1.89, 2.05, 2.2, 2.27, 2.78]}, "guest_off_its_site_Å": 0.29, "largest_move_of_a_host_atom_Å": 0.27, "the_cell's_moment_μB": 2, "moment_on_the_guest_μB": 1.98, "highest_filled_orbital": {"eV": -0.01, "percent_on_the_guest": 1}, "lowest_empty_orbital": {"eV": 2.74, "percent_on_the_guest": 66}}, "-1": {"nearest_atoms_Å": {"O": [1.92, 1.93, 2.03, 2.1, 2.14, 2.23, 2.77]}, "guest_off_its_site_Å": 0.26, "largest_move_of_a_host_atom_Å": 0.27, "the_cell's_moment_μB": 3, "moment_on_the_guest_μB": 2.8, "highest_filled_orbital": {"eV": 0.34, "percent_on_the_guest": 50}, "lowest_empty_orbital": {"eV": 5.25, "percent_on_the_guest": 54}}, "-2": {"nearest_atoms_Å": {"O": [1.97, 2.0, 2.03, 2.11, 2.68, 2.75, 2.8]}, "guest_off_its_site_Å": 0.53, "largest_move_of_a_host_atom_Å": 0.22, "the_cell's_moment_μB": 4, "moment_on_the_guest_μB": 3.6, "highest_filled_orbital": {"eV": 2.31, "percent_on_the_guest": 76}, "lowest_empty_orbital": {"eV": 5.69, "percent_on_the_guest": 0}}}}, "DD-RSH-CAM": {"moments_and_shares": "Hirshfeld's and Voronoi's, in our DFT code", "nearest_atoms_of_the_replaced_atom_Å": {"O": [2.05, 2.06, 2.13, 2.14, 2.15, 2.26, 2.26]}, "by_charge": {"+1": {"nearest_atoms_Å": {"O": [1.83, 1.86, 1.95, 1.96, 1.96, 2.08, 2.9]}, "guest_off_its_site_Å": 0.36, "largest_move_of_a_host_atom_Å": 0.35, "the_cell's_moment_μB": 1, "moment_on_the_guest_μB": 2.02, "highest_filled_orbital": {"eV": -0.08, "percent_on_the_guest": 0}, "lowest_empty_orbital": {"eV": 3.76, "percent_on_the_guest": 14}}, "0": {"nearest_atoms_Å": {"O": [1.79, 1.8, 1.88, 2.03, 2.22, 2.26, 2.78]}, "guest_off_its_site_Å": 0.28, "largest_move_of_a_host_atom_Å": 0.28, "the_cell's_moment_μB": 2, "moment_on_the_guest_μB": 2.05, "highest_filled_orbital": {"eV": -0.02, "percent_on_the_guest": 0}, "lowest_empty_orbital": {"eV": 3.95, "percent_on_the_guest": 67}}, "-1": {"nearest_atoms_Å": {"O": [1.92, 1.93, 2.04, 2.11, 2.13, 2.23, 2.78]}, "guest_off_its_site_Å": 0.26, "largest_move_of_a_host_atom_Å": 0.27, "the_cell's_moment_μB": 3, "moment_on_the_guest_μB": 2.83, "highest_filled_orbital": {"eV": 0.01, "percent_on_the_guest": 0}, "lowest_empty_orbital": {"eV": 6.66, "percent_on_the_guest": 33}}, "-2": {"nearest_atoms_Å": {"O": [1.99, 2.01, 2.05, 2.13, 2.65, 2.75, 2.78]}, "guest_off_its_site_Å": 0.5, "largest_move_of_a_host_atom_Å": 0.22, "the_cell's_moment_μB": 4, "moment_on_the_guest_μB": 3.67, "highest_filled_orbital": {"eV": 1.65, "percent_on_the_guest": 73}, "lowest_empty_orbital": {"eV": 6.78, "percent_on_the_guest": 0}}}}}, "structure": {"host": {"relaxed_in": "r²SCAN", "relaxed_by": "our DFT code", "cell": {"a": 5.133, "b": 5.204, "c": 5.312, "alpha": 89.89, "beta": 80.57, "gamma": 89.85}, "sites": [["Hf", "2i", 0.2229, 0.4587, 0.2084], ["Zr", "2i", 0.2246, 0.0427, 0.7095], ["O", "2i", 0.0505, 0.7554, 0.9784], ["O", "2i", 0.052, 0.7403, 0.4782], ["O", "2i", 0.4289, 0.167, 0.3435], ["O", "2i", 0.4318, 0.3345, 0.8447]], "starting_structure": "an ordered model of a disordered alloy, made by putting other elements into a structure from the Materials Project or the Crystallography Open Database and relaxing it with the learned potential PET-OMat"}, "defect_in_r²SCAN": {"supercell_vectors_Å": [[-6.006, 5.199, -5.218], [-6.042, -5.209, -5.214], [-3.35, 0.023, 10.493]], "the_16_nearest_atoms_from_the_guest_by_charge_Å": {"+2": [["O", 0.76, -1.27, 0.78], ["O", -0.77, 0.96, 1.2], ["O", 1.35, 1.05, -0.22], ["O", 0.52, -0.56, -1.76], ["O", -1.56, -0.96, -0.67], ["O", -1.34, 1.62, -1.14], ["O", -1.5, -1.31, 2.1], ["Hf", 2.31, 0.42, -2.13], ["Zr", -0.65, -2.19, -2.41], ["Hf", -2.87, 0.5, -2.02], ["O", 1.11, 1.94, -2.76], ["Zr", -2.42, 2.57, 0.53], ["O", 3.3, -1.11, -0.83], ["O", 1.93, 1.86, 2.4], ["Zr", -2.42, -2.59, 0.67], ["Zr", 0.17, -2.21, 2.89]], "+1": [["O", 0.78, -1.25, 0.81], ["O", 1.38, 1.11, -0.19], ["O", 0.51, -0.56, -1.7], ["O", -0.82, 1.18, 1.39], ["O", -1.67, -1.02, -0.71], ["O", -1.31, 1.55, -1.1], ["O", -1.49, -1.28, 2.06], ["Hf", 2.31, 0.43, -2.08], ["Zr", -0.69, -2.18, -2.4], ["Zr", -2.38, 2.51, 0.57], ["O", 1.09, 1.91, -2.75], ["Hf", -2.88, 0.45, -2.0], ["O", 3.29, -1.11, -0.8], ["Zr", -2.42, -2.59, 0.65], ["Zr", 0.16, -2.21, 2.89], ["O", 1.96, 1.89, 2.46]], "0": [["O", 1.43, 1.1, -0.13], ["O", 0.86, -1.36, 0.85], ["O", 0.62, -0.67, -1.67], ["O", -1.64, -1.02, -0.71], ["O", -1.23, 1.52, -1.01], ["O", -0.81, 1.36, 1.62], ["O", -1.46, -1.19, 2.05], ["Hf", 2.33, 0.43, -2.01], ["Zr", -0.63, -2.17, -2.37], ["Hf", -2.85, 0.45, -1.96], ["O", 1.12, 1.92, -2.7], ["Zr", -2.34, 2.52, 0.66], ["Zr", -2.38, -2.55, 0.68], ["Zr", 0.21, -2.13, 2.87], ["O", 3.36, -1.09, -0.76], ["O", 2.0, 1.92, 2.52]], "-1": [["O", 1.63, 1.01, -0.08], ["O", 0.67, -0.72, -1.67], ["O", 0.98, -1.52, 0.91], ["O", -1.16, 1.45, -0.98], ["O", -1.66, -1.16, -0.73], ["O", -0.74, 1.3, 1.65], ["O", -1.39, -1.25, 2.05], ["Hf", 2.39, 0.36, -1.96], ["Zr", -0.56, -2.23, -2.35], ["Hf", -2.76, 0.35, -1.93], ["Zr", -2.27, 2.45, 0.68], ["O", 1.2, 1.85, -2.68], ["Zr", -2.3, -2.63, 0.68], ["Zr", 0.31, -2.19, 2.84], ["O", -3.53, 1.02, -0.07], ["O", 3.46, -1.18, -0.75]], "-2": [["O", 0.96, -1.69, 0.2], ["O", 1.56, 0.98, -0.74], ["O", -0.9, 1.5, 1.0], ["O", -1.37, -1.08, 1.18], ["O", 0.54, -0.74, -2.54], ["O", -1.41, 1.59, -1.74], ["O", -1.96, -1.26, -1.58], ["Zr", 0.26, -2.22, 2.12], ["O", 1.44, -0.69, 2.85], ["Hf", -1.98, 0.39, 2.58], ["O", 1.98, 1.91, 1.87], ["Hf", 2.18, 0.34, -2.63], ["Zr", -2.42, 2.52, -0.07], ["Zr", -2.41, -2.6, -0.08], ["Zr", 2.69, 2.51, -0.08], ["Zr", 0.24, 3.0, 2.14]]}}}, "notes": {"on all the methods": ["Charges from +2 to −4 were calculated, in a supercell of 72 atoms whose images lie 9.5 Å apart. There, at one mean-value k-point, away from Γ, VASP relaxed 138 defect structures with PBEsol, and then, with r²SCAN, the best at each charge that the defect held. A relaxation stops, often at its first step in the second functional, once it is predicted to gain under 4 meV more in the first or 8 meV in the second (16 after its first step), and that gain is counted. One that runs out of steps may have up to 50 meV left. The size correction (after Kumagai and Oba) uses a static permittivity of 16 to 21 by axis. Of the structures in PBEsol, 20 began from random distortions, at charges of +2, +1, 0, −1 and −2. Where PBEsol left other forms near the best there, the lowest few were relaxed in r²SCAN too. Next, four in PBEsol began from the best structure of a nearby charge. Last, at +1, 16 in PBEsol began with two of the host's O atoms joined. That stage, with its finds carried to nearby charges, lowered the first supercell's own state by 0.06 eV at −2. Since the first supercell's size can decide between close structures, one more of them, at a charge of +1, was relaxed in r²SCAN in a larger one too. No clearly lower state came of that. Afterwards the best structure was relaxed again in r²SCAN with another net moment: 3 μB at −3. Such starting structures were picked by the spins that a hybrid or a second code had found in a first pass, by close d orbitals, or by the next charge's new spin. That gave a lower state, in the first supercell by 0.81 eV at −3 (from 1 to 3 μB).", "Only the nearest neighbours are listed, so longer bonds may be left out.", "Every value leaves out spin–orbit coupling, which in r²SCAN hardly changes the host's gap.", "The host was relaxed with its symmetry kept. On a coarser k-mesh that both codes took, VASP's gap with the supercell's PAW files differs from our DFT code's in HSE06 by −0.027 eV (−0.5%), and in DD-RSH-CAM by −0.047 eV (−0.7%). The conduction-band bottom is set by our DFT code's gap, so depths below it from VASP's cells would change by as much against VASP's own.", "DD-RSH-CAM's share of exact exchange comes from the electronic permittivity in r²SCAN, and wasn't made self-consistent. Fitted to the screening in the random-phase approximation on r²SCAN's bands, its inverse range is 1.49 Å⁻¹.", "The search can still miss a lower structure. In 91 settled defects of a random sample, twelve further random starting structures at each charge that they held lowered the least energy at some Fermi level by over 0.1 eV in 11, in r²SCAN's first supercell. The median of those falls was 0.4 eV (17% of the gap), and the largest 1.9 eV. Counting unstable charges too, 27 of 424 states fell by over 0.1 eV. This record's values include no such further random structures.", "At a charge of −2, the stage with random starts replaced the search's earlier state, for a gain of under 0.5 eV. That earlier state didn't go on to any larger supercell or hybrid, where it could be the lower. ", "To scale any error here, 0.1 eV is 1.9% of this crystal's gap in HSE06. The tests and other runs of ours that the methods' notes cite mostly used earlier builds of the programs."], "on r²SCAN": ["Aligned by the mean electrostatic potential, HSE06's valence-band top lies 0.70 eV below r²SCAN's, and its conduction-band bottom 0.39 eV above r²SCAN's, whose gap is 4.29 eV with the supercell's settings. Unless it is said below, a deep level stays put while those edges move, so its depth changes by that edge's shift.", "With r²SCAN, VASP also relaxed the states that are stable or nearly so in a larger supercell, of 144 atoms whose images lie 12.4 Å apart, and corrected them likewise. That changed their energies by +0.11 eV at +2, +0.04 eV at +1, 0.00 eV at 0, +0.04 eV at −1 and +0.03 eV at −2. The results include those changes, while the structures and the relaxation that follows a capture are the first cell's. Any other charge takes the change of the nearest one that was repeated. Counting from the valence-band top, the first cell alone gave (+2/+1) at 0.98 eV; (+1/0) at 1.28 eV; (0/−1) at 1.84 eV; (−1/−2) at 4.68 eV.", "At a charge of +2, it has 6 O at 1.67 to 2.39 Å, where Hf had 7 O at 2.04 to 2.25 Å (of which 1 O is now 2.89 Å away), and lies 0.3 Å off the site. At a charge of +1, with one unpaired electron and 81% of the atoms' spin on one Cr, it has 6 O at 1.68 to 2.31 Å, where Hf had 7 O at 2.04 to 2.25 Å (of which 1 O is now 2.85 Å away), and lies 0.3 Å off the site. At a charge of 0, with two unpaired electrons and 90% of the atoms' spin on one Cr, it has 6 O at 1.81 to 2.27 Å, where Hf had 7 O at 2.04 to 2.25 Å (of which 1 O is now 2.78 Å away), and lies 0.3 Å off the site. At a charge of −1, with three unpaired electrons and 97% of the atoms' spin on one Cr, it has 6 O at 1.92 to 2.23 Å, where Hf had 7 O at 2.04 to 2.25 Å (of which 1 O is now 2.77 Å away), and lies 0.3 Å off the site. At a charge of −2, with four unpaired electrons and 95% of the atoms' spin on one Cr, it has 4 O at 1.95 to 2.11 Å, where Hf had 7 O at 2.04 to 2.25 Å (of which 3 O are now 2.70 to 2.81 Å away), and lies 0.5 Å off the site.", "At a charge of 0 the defect can capture an electron from the conduction-band bottom, which frees 3.51 eV. The atoms then move, by 1.8 amu^½ Å in mass-weighted distance, and give 1.09 eV to phonons, so the emission peaks at 2.41 eV. Of that relaxation, 0.33 eV is the correction for the cell's size, mostly for the ions' polarisation beyond it. The motion and its forces are only those within the cell. By the forces that set off that motion, the phonons' mean energy is 75 meV, and so the Huang–Rhys factor is 15. That makes the band 0.67 eV wide at half its height in the cold, and 0.71 eV at 300 K. The two states' parabolas cross 1.3 eV up, which is the classical barrier to capture without light. Any error in HSE06's gap passes into these energies. Stiff modes rule the phonons' mean energy, so the Huang–Rhys factor is a lower bound. This isn't the light of a transition within Cr's own d or f shells, which wasn't calculated. The electron is taken from its band's edge, though by this method it first traps itself in this crystal, by 0.17 eV, which would lower the zero-phonon line by as much. In our tests of an earlier version of this method in GaN, emission peaks were 0.15 to 0.9 eV too low, or 4 to 26% of its gap.", "At a charge of 0 and −2 at least one starting structure didn't settle, or moved atoms too far out for this cell, and is left out. Where Cr has a partly filled d or f shell, its levels are less sure, since r²SCAN misplaces such a shell.", "No formation energy is given at a charge of −4, where the spin that lay lowest in PBEsol had some of its charge in a band, so that the one that was kept may be an excited state.", "O₂ is taken as no richer than at 1000 K and 1 bar, and all else is at 0 K. With the Fermi level less than 0.34 eV above the valence-band top, or less than 2.02 eV below the conduction-band bottom, its energy is below zero, so it would form until it had pushed the Fermi level back.", "At a charge of −3, where it isn't stable, the last carriers may be the band's own, which only so small a cell holds near the defect. HSE06 often makes so wide a gap too narrow, by a few tenths of an eV or, in the widest, by over 2 eV, so levels may lie further from one edge or both than is given, and one just inside the true gap may be missed. The edges' error also passes into the formation energies of charged states, and of those with a shallow or localised carrier.", "The chemical potentials rest on energies at 0 K in r²SCAN, by our DFT code, of the elements, the host and any competing phases, each relaxed within its symmetry and searched for lower magnetic states in small cells. Those phases were picked from lists of known and predicted crystals by earlier calculations and learned potentials' estimates, so one may have been missed. Unmeasured cells that seem to be only the host with a little of the guest weren't counted."], "on HSE06": ["Our DFT code then relaxed the perfect cell and eleven of the defect's structures in HSE06, on the same lattice. The perfect cell's atoms moved by up to 0.02 Å, which gained 0.10 eV, and the defect's structures were given the same moves beforehand. The valence-band top and the gap of 5.45 eV are HSE06's by our DFT code for the crystal's own cell, whose atoms were relaxed likewise, but on a k-mesh and with its symmetry kept. That widened the gap by 0.07 eV.", "At each structure's end our DFT code searched for a lower electronic state, with the net spin free. The atoms were held in that search, so it can miss a state that is lower only once they have moved. For the states that count it found none more than 0.03 eV lower.", "At a charge of +1 the defect was also relaxed from the structure and spin that it has in DD-RSH-CAM, which gave no clearly lower state that it holds tightly. At a charge of −4 the defect was also relaxed from the structure and spin that it has in DD-RSH-CAM, which gave no clearly lower state that it holds tightly.", "With r²SCAN, VASP also relaxed the states that are stable or nearly so in a larger supercell, of 144 atoms whose images lie 12.4 Å apart, and corrected them likewise. That changed their energies by +0.11 eV at +2, +0.04 eV at +1, 0.00 eV at 0, +0.04 eV at −1 and +0.03 eV at −2. HSE06 wasn't run in that cell, and its energies at those charges are given the same changes. Any other charge takes the change of the nearest one that was repeated.", "As the Fermi level rises through the gap, the defect's charge goes from +2 to +1, then 0, then −1, then −2. (+2/+1) lies 0.39 eV above the valence-band top and 5.06 eV below the conduction-band bottom. (+1/0) lies 0.86 eV above the valence-band top and 4.59 eV below the conduction-band bottom. (0/−1) lies 1.52 eV above the valence-band top and 3.93 eV below the conduction-band bottom. (−1/−2) lies 4.46 eV above the valence-band top and 0.99 eV below the conduction-band bottom.", "Counting from the valence-band top, the study from r²SCAN's energies, in HSE06's gap of 5.38 eV on r²SCAN's structure, has (+2/+1) at 0.91 eV; (+1/0) at 1.24 eV; (0/−1) at 1.87 eV; (−1/−2) at 4.68 eV.", "At a charge of 0, with two unpaired electrons and 92% of the atoms' spin on one Cr, it has 6 O at 1.80 to 2.27 Å, where Hf had 7 O at 2.05 to 2.25 Å (of which 1 O is now 2.78 Å away), and lies 0.3 Å off the site. At a charge of −1, with three unpaired electrons and 93% of the atoms' spin on one Cr, it has 6 O at 1.92 to 2.23 Å, where Hf had 7 O at 2.05 to 2.25 Å (of which 1 O is now 2.77 Å away), and lies 0.3 Å off the site. At a charge of −2, with four unpaired electrons and 90% of the atoms' spin on one Cr, it has 4 O at 1.97 to 2.11 Å, where Hf had 7 O at 2.05 to 2.25 Å (of which 3 O are now 2.68 to 2.80 Å away), and lies 0.5 Å off the site.", "The defect's own relaxation in HSE06 gained 0.14 eV at +2, 0.10 eV at +1, 0.03 eV at 0, 0.01 eV at −1, 0.01 eV at −2, 0.02 eV at −3 and 0.03 eV at −4.", "At a charge of 0 the defect can capture an electron from the conduction-band bottom, which frees 3.93 eV. The atoms then move, by 1.9 amu^½ Å in mass-weighted distance, and give 1.25 eV to phonons, so the emission peaks at 2.68 eV. Of that relaxation, 0.35 eV is the correction for the cell's size, mostly for the ions' polarisation beyond it. The motion and its forces are only those within the cell. By the forces that set off that motion, the phonons' mean energy is 78 meV, and so the Huang–Rhys factor is 16. That makes the band 0.74 eV wide at half its height in the cold, and 0.77 eV at 300 K. The two states' parabolas cross 1.4 eV up, which is the classical barrier to capture without light. Any error in HSE06's gap passes into these energies. Stiff modes rule the phonons' mean energy, so the Huang–Rhys factor is a lower bound. This isn't the light of a transition within Cr's own d or f shells, which wasn't calculated. This hybrid's light, as it's calculated here, wasn't checked against measurement.", "At a charge of 0 and −2 at least one starting structure didn't settle, or moved atoms too far out for this cell, and is left out. Where Cr has a partly filled d or f shell, its levels are less sure, since its starting structures and spins come from semilocal functionals, and a hybrid too can misplace such a shell.", "These further numbers aren't settled. Another state at a charge of −4 isn't counted, since a carrier is held only weakly or loosely, and a distortion that wasn't calculated might trap it. If it is counted, then by HSE06's own states, at +2, +1, 0, −1, −2, −3 and −4, the uncounted state at a charge of −4 misses being stable by 0.47 eV. The energy of so spread an electron depends on the cell. At its one k-point, the perfect crystal's lowest empty level lies 0.24 eV above the conduction-band bottom, and the electron gains up to 0.16 eV by exchange with itself.", "HSE06 often makes so wide a gap too narrow, by a few tenths of an eV or, in the widest, by over 2 eV, so levels may lie further from one edge or both than is given, and one just inside the true gap may be missed."], "on DD-RSH-CAM": ["Our DFT code then relaxed the perfect cell and ten of the defect's structures in DD-RSH-CAM, on the same lattice. The perfect cell's atoms moved by up to 0.06 Å, which gained 0.20 eV, and the defect's structures were given the same moves beforehand. The valence-band top and the gap of 6.53 eV are DD-RSH-CAM's by our DFT code for the crystal's own cell, whose atoms were relaxed likewise, but on a k-mesh and with its symmetry kept. That widened the gap by 0.14 eV. DD-RSH-CAM's share of exact exchange falls from 100% at short range to 21% at long range, which is the inverse of the crystal's electronic permittivity, and is half way between at 0.3 Å. Where a band edge is made of d levels whose shell isn't full, DD-RSH-CAM's gap can be far too wide: by 1 to 3 eV in the monoxides from MnO to NiO (Liu et al., 2020, J. Phys.: Condens. Matter 32, 015502). In our tests it is 0.7 eV too wide in TiO₂, whose shell is empty, and in LiCoO₂, whose cobalt has no moment, it is 6.5 eV where HSE06 gives 4.2.", "At each structure's end our DFT code searched for a lower electronic state, with the net spin free. The atoms were held in that search, so it can miss a state that is lower only once they have moved. For the states that count it found none more than 0.03 eV lower.", "At a charge of +1 the defect was also relaxed from the structure and spin that it has in HSE06, which gave no clearly lower state that it holds tightly.", "With r²SCAN, VASP also relaxed the states that are stable or nearly so in a larger supercell, of 144 atoms whose images lie 12.4 Å apart, and corrected them likewise. That changed their energies by +0.11 eV at +2, +0.04 eV at +1, 0.00 eV at 0, +0.04 eV at −1 and +0.03 eV at −2. DD-RSH-CAM wasn't run in that cell, and its energies at those charges are given the same changes. Any other charge takes the change of the nearest one that was repeated.", "As the Fermi level rises through the gap, the defect's charge goes from +1 to 0, then −1, then −2. (+1/0) lies 1.46 eV above the valence-band top and 5.07 eV below the conduction-band bottom. (0/−1) lies 1.46 eV above the valence-band top and 5.07 eV below the conduction-band bottom. (−1/−2) lies 4.97 eV above the valence-band top and 1.56 eV below the conduction-band bottom.", "Counting from the valence-band top, the study from r²SCAN's energies, in HSE06's gap of 5.4 eV, has (+2/+1) at 0.91 eV; (+1/0) at 1.24 eV; (0/−1) at 1.87 eV; (−1/−2) at 4.68 eV. That puts (+2/+1) 4.46 eV, (+1/0) 4.13 eV, (0/−1) 3.51 eV and (−1/−2) 0.70 eV below HSE06's conduction-band bottom.", "At a charge of +1, with one unpaired electron and 93% of the atoms' spin on one Cr and one O, it has 6 O at 1.83 to 2.08 Å, where Hf had 7 O at 2.05 to 2.26 Å (of which 1 O is now 2.90 Å away), and lies 0.4 Å off the site. At a charge of 0, with two unpaired electrons and 91% of the atoms' spin on one Cr, it has 6 O at 1.79 to 2.26 Å, where Hf had 7 O at 2.05 to 2.26 Å (of which 1 O is now 2.78 Å away), and lies 0.3 Å off the site. At a charge of −1, with three unpaired electrons and 94% of the atoms' spin on one Cr, it has 6 O at 1.92 to 2.23 Å, where Hf had 7 O at 2.05 to 2.26 Å (of which 1 O is now 2.78 Å away), and lies 0.3 Å off the site. At a charge of −2, with four unpaired electrons and 92% of the atoms' spin on one Cr, it has 4 O at 1.99 to 2.13 Å, where Hf had 7 O at 2.05 to 2.26 Å (of which 3 O are now 2.65 to 2.78 Å away), and lies 0.5 Å off the site.", "The defect's own relaxation in DD-RSH-CAM gained 0.36 eV at +2, 0.88 eV at +1, 0.05 eV at 0, 0.01 eV at −1, 0.03 eV at −2, 0.05 eV at −3 and 1.33 eV at −4.", "At a charge of −2 the defect can capture a hole from the valence-band top, which frees 4.97 eV. The atoms then move, by 6.1 amu^½ Å in mass-weighted distance, and give 2.27 eV to phonons, so the emission peaks at 2.69 eV. Of that relaxation, 0.34 eV is the correction for the cell's size, mostly for the ions' polarisation beyond it. The motion and its forces are only those within the cell. By the forces that set off that motion, the phonons' mean energy is 49 meV, and so the Huang–Rhys factor is 46. That makes the band 0.79 eV wide at half its height in the cold, and 0.92 eV at 300 K. The two states' parabolas cross 0.80 eV up, which is the classical barrier to capture without light. Any error in DD-RSH-CAM's gap passes into these energies. Stiff modes rule the phonons' mean energy, so the Huang–Rhys factor is a lower bound. This isn't the light of a transition within Cr's own d or f shells, which wasn't calculated. This hybrid's light, as it's calculated here, wasn't checked against measurement.", "At a charge of 0 and −2 at least one starting structure didn't settle, or moved atoms too far out for this cell, and is left out. Where Cr has a partly filled d or f shell, its levels are less sure, since its starting structures and spins come from semilocal functionals, and a hybrid too can misplace such a shell.", "These further numbers aren't settled. Another state at a charge of −4 isn't counted, since a carrier is held only weakly or loosely, and a distortion that wasn't calculated might trap it. If it is counted, then by DD-RSH-CAM's own states, at +2, +1, 0, −1, −2, −3 and −4, (−2/−4) lies 0.12 eV below the conduction-band bottom.", "The charge 0 is stable by only 0.01 eV, which is within this method's error, so it may not be stable at all.", "The search can miss holes that are trapped on separate anions, and the hybrid was given a further start for them only where its notes say so, on one choice of atoms. So a state with several holes may lie lower than any here, by some tenths of an eV or more, which would move or add levels on the valence band's side."]}, "run_times": ["HSE06 single point, with a search for lower states, in our DFT code, 2 runs (72 atoms): 518 to 588 s each on 8 vCPUs (AMD EPYC, Intel Xeon).", "HSE06 relaxation, with a search for lower states, in our DFT code, 12 runs (72 atoms): 307 to 5,047 s each on 8 vCPUs (AMD EPYC, Intel Xeon).", "HSE06 band edges of the host in our DFT code (12 atoms): 26 s on 16 vCPUs (AMD EPYC).", "HSE06 relaxation of the host's own cell in our DFT code (12 atoms): 180 s on 8 vCPUs (Intel Xeon).", "HSE06 band edges of the host in our DFT code (12 atoms): 40 s on 8 vCPUs (AMD EPYC).", "DD-RSH-CAM single point, with a search for lower states, in our DFT code, 2 runs (72 atoms): 738 to 3,057 s each on 8 vCPUs (AMD EPYC, Intel Xeon).", "DD-RSH-CAM relaxation, with a search for lower states, in our DFT code, 12 runs (72 atoms): 609 to 8,750 s each on 8 vCPUs (AMD EPYC, Intel Xeon).", "DD-RSH-CAM band edges of the host in our DFT code (12 atoms): 32 s on 16 vCPUs (AMD EPYC).", "DD-RSH-CAM relaxation of the host's own cell in our DFT code (12 atoms): 278 s on 8 vCPUs (Intel Xeon).", "DD-RSH-CAM band edges of the host in our DFT code (12 atoms): 132 s on 8 vCPUs (AMD EPYC).", "HSE06 single point of a reference in our DFT code, 2 runs (2 atoms): 29 to 61 s each on 8 vCPUs (AMD EPYC).", "r²SCAN single point, with a search for lower states, in our DFT code, 6 runs (72 atoms): 38 to 321 s each on 8 vCPUs (AMD EPYC, Intel Xeon).", "r²SCAN single point of a reference in our DFT code, 2 runs (2 atoms): 7 to 8 s each on 8 vCPUs (AMD EPYC).", "G₀W₀ of the host in our DFT code (12 atoms): 14 s on 16 vCPUs (AMD EPYC).", "G₀W₀ of a doped supercell in our DFT code (72 atoms): 101 s on 16 vCPUs (Intel Xeon)."]}